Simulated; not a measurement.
{"film": "amorphous In–Ga oxide (In:Ga = 1:5)", "defect": "one added H", "method": "Plane-wave PAW DFT in VASP 6.6.1, with the potentials In_d, Ga_d_GW, Zn, O and H, at 450 eV, in a periodic amorphous cell of about 72 metal atoms, made self-consistent at the one k-point (¼, ¼, ¼). Each run begins with a rough one in PBEsol, which in a charged cell gives a BRMIX warning, as it starts from neutral atoms. Every run is a single point at a structure that r²SCAN relaxed in our DFT code, in a cell that a learned potential had quenched. A defect's structure is a minimum from a search about one site. It needn't be the lowest there, nor its charge the stable one. The cell has one defect for about 100 O, and a uniform background cancels any charge. Its O are matched to the perfect film's by the least movement, which also names any vacant site, and a distance from the defect is from the nearest of that site and its H. The O K edge is the absorption of X-rays by one O's 1s electron, in the dipole approximation, as the mean of three polarisations. The cell is made self-consistent, without spin, with a whole 1s electron or half of one taken from that O and from the cell, in the meta-GGA r²SCAN or LAK. With that density held, the empty levels are found at four special k-points. A line's energy is its level, plus the cost in total energy of the whole hole in the same functional, plus one constant for each method, which puts crystalline ZnO's highest peak at 537.6 eV, the median of seven published spectra, which span 1.1 eV. Lines are Gaussians, 1 eV wide at half height, and there are no vibrations or excitations of a second electron. Everything is for 528 to 548 eV. The edge is where the cross-section first reaches 0.25 Mb, the mean energy is weighted by it, and a peak is a maximum that stands out by 3% of the highest. An initial-state shift is the depth of r²SCAN's 1s level with no hole, less the mean in the perfect cell. For that, the levels of the half of the atoms that lie furthest from the defect are aligned with the perfect cell's. The O is the hydroxyl's, or at a vacancy the one within 4 Å whose level the vacancy changes most, up or down. It's compared with the O at the same site of the perfect film. A film's spectrum would be the mean over all its O. The initial-state shifts aren't corrected for the charged defect's periodic images or background. In, Ga and Zn count as bonded to O within 2.65, 2.35 and 2.5 Å, and to H within 2.45, 2.2 and 2.25, and H to O within 1.3.", "film's_making": "The film is modelled by 8 cubic, periodic and stoichiometric cells of 180 atoms, with no surface and no hydrogen of their own. A learned potential cooled each from a melt, at 10 K/ps from 1,900 to 700 K, at no pressure. r²SCAN relaxed the cells to zero pressure, though a cube keeps a shear stress of about 1 GPa, and aged them: it put a vacancy (neutral, and +2) or a proton at each O, or a hydride beside each metal atom, relaxed, undid that and relaxed again, and kept any form that was over 0.04 eV lower with no O–O or metal–metal bond. A wider search can still find lower ones. A sputtered or ALD film isn't made so, and its structure may differ.", "known_errors": "At three sites in r²SCAN with a whole hole, a 3×3×3 mesh in place of the four k-points changed the cross-section by 1% on average, and moved the edge and peaks by at most 0.1 eV, though a faint peak can come or go. No larger cell was tried, and no second code has repeated a spectrum.", "lab_check": "Six measured peaks of crystalline β-Ga₂O₃, In₂O₃ and Mg(OH)₂ were compared with our nearest ones. On the scale that we had fixed beforehand, from the highest peaks of ZnO and MgO, r²SCAN's with a whole hole were 1.0 eV off on average, or 30% of the peaks' spacing, which misses our bar of 15%. That matched different peaks of MgO, so after seeing the spectra we set the scale here on ZnO alone. On it the miss is 0.5 eV (15%) with a whole hole in either functional, which is no fresh test. Half a hole does as well on the oxides, but gives no separate first peak in the hydroxide. The heights weren't checked, and we found no measured spectrum of a film like these or of a defect.", "series": "O K edges: added H atoms in amorphous In–Ga oxide (In:Ga = 1:5)", "cell": {"name": "cell 2, site 98, from a later search", "atoms_with_no_defect": "In12 Ga60 O108", "side_Å": 12.98, "film's_density_g/cm³": 5.5}, "charge": "+1", "hydrogen_is": "a hydroxyl", "atoms_within_4_Å_of_the_defect_or_described_below,_by_their_numbers_in_this_cell,_xyz_in_Å": "H 180: 0.00 0.00 0.00; O 179: 0.05 0.28 -0.99; O 119: 0.01 -0.14 1.51; Ga 41: 0.88 1.92 -0.95; Ga 17: -1.23 -0.65 -2.02; O 152: -2.08 -1.43 -0.27; In 11: -1.93 -0.84 1.90; Ga 47: 1.49 -0.99 2.21; O 166: 0.86 2.71 0.77; O 98: 2.51 -0.07 -1.75; O 151: -2.89 0.85 0.97; O 121: -0.47 -2.43 -2.10; O 81: 2.98 -0.56 1.19; In 5: 0.23 1.91 2.66; O 87: -2.66 0.58 -1.94; O 159: -0.52 3.08 -1.33; Ga 38: 3.18 -1.34 -0.51; O 82: 2.11 -2.81 0.11; Ga 50: -3.49 -0.14 -0.45; O 143: 1.88 0.57 3.35; In 4: -1.63 -3.57 -0.77", "about_this_form": ["The film doesn't go back once this defect is undone, so its changes include a lasting rearrangement."], "O": "atom 179", "is": "a hydroxyl's O", "neighbours_(and_how_many_O_each_metal_has)": "Ga at 1.84 Å (4 O), Ga at 1.89 Å (5 O); H at 1.027 Å", "from_the_defect_Å": 1.03, "in_the_perfect_film": "Ga at 1.85 Å (4 O), Ga at 1.91 Å (5 O), Ga at 1.97 Å (4 O)", "moved_from_there_Å": 0.51, "initial-state_shift_in_r²SCAN_eV": 0.44, "of_which_the_change_from_the_perfect_film_eV": -0.14, "absorption_in_the_perfect_film": {"cross-section_in_Mb_at_every_0.5_eV_from_528_eV": {"r²SCAN, whole hole": "0.00 0.00 0.00 0.00 0.00 0.00 0.00 0.01 0.06 0.17 0.41 0.75 1.12 1.34 1.37 1.22 0.97 0.79 0.69 0.65 0.64 0.63 0.61 0.58 0.58 0.53 0.49 0.47 0.43 0.38 0.36 0.36 0.35 0.37 0.37 0.34 0.31 0.33 0.37 0.40 0.38", "r²SCAN, half a hole": "0.00 0.00 0.00 0.00 0.00 0.00 0.00 0.02 0.06 0.17 0.31 0.49 0.73 1.03 1.27 1.37 1.34 1.17 1.02 0.90 0.82 0.79 0.76 0.80 0.77 0.69 0.64 0.59 0.52 0.48 0.46 0.44 0.46 0.49 0.44 0.37 0.36 0.40 0.45 0.45 0.40", "LAK, whole hole": "0.00 0.00 0.00 0.00 0.00 0.00 0.00 0.02 0.07 0.18 0.43 0.77 1.13 1.35 1.33 1.16 0.94 0.81 0.70 0.61 0.59 0.58 0.57 0.56 0.55 0.50 0.46 0.46 0.43 0.37 0.36 0.35 0.35 0.36 0.37 0.34 0.31 0.32 0.36 0.39 0.37"}, "peaks_in_eV_(and_Mb)": {"r²SCAN, whole hole": "534.8 (1.38)", "r²SCAN, half a hole": "535.6 (1.37), 544.4 (0.49), 547.2 (0.46)", "LAK, whole hole": "534.7 (1.37)"}, "edge_eV": {"r²SCAN, whole hole": 532.71, "r²SCAN, half a hole": 532.79, "LAK, whole hole": 532.67}, "mean_energy_eV": {"r²SCAN, whole hole": 538.62, "r²SCAN, half a hole": 539.05, "LAK, whole hole": 538.58}}, "absorption_with_the_defect": {"cross-section_in_Mb_at_every_0.5_eV_from_528_eV": {"r²SCAN, whole hole": "0.00 0.00 0.00 0.00 0.00 0.00 0.00 0.00 0.01 0.03 0.12 0.29 0.44 0.46 0.52 0.68 0.73 0.64 0.61 0.65 0.77 1.04 1.26 1.36 1.38 1.30 1.14 1.00 0.82 0.61 0.51 0.45 0.38 0.33 0.33 0.35 0.33 0.32 0.33 0.35 0.34", "r²SCAN, half a hole": "0.00 0.00 0.00 0.00 0.00 0.00 0.00 0.00 0.01 0.04 0.11 0.22 0.34 0.40 0.46 0.57 0.63 0.63 0.63 0.63 0.60 0.60 0.67 0.84 1.10 1.32 1.48 1.61 1.52 1.21 1.00 0.78 0.61 0.53 0.52 0.48 0.42 0.41 0.43 0.42 0.36", "LAK, whole hole": "0.00 0.00 0.00 0.00 0.00 0.00 0.00 0.00 0.01 0.04 0.12 0.28 0.42 0.44 0.51 0.67 0.72 0.64 0.63 0.69 0.79 1.02 1.22 1.31 1.31 1.24 1.11 0.97 0.80 0.61 0.50 0.45 0.39 0.33 0.33 0.34 0.33 0.32 0.33 0.35 0.34"}, "peaks_in_eV_(and_Mb)": {"r²SCAN, whole hole": "535.8 (0.74), 539.8 (1.39)", "r²SCAN, half a hole": "541.6 (1.62)", "LAK, whole hole": "535.8 (0.72), 539.7 (1.32)"}, "edge_eV": {"r²SCAN, whole hole": 533.4, "r²SCAN, half a hole": 533.64, "LAK, whole hole": 533.41}, "mean_energy_eV": {"r²SCAN, whole hole": 539.95, "r²SCAN, half a hole": 540.76, "LAK, whole hole": 539.96}}, "change_from_the_perfect_film_eV": {"edge": {"r²SCAN, whole hole": 0.69, "r²SCAN, half a hole": 0.85, "LAK, whole hole": 0.74}, "mean energy": {"r²SCAN, whole hole": 1.33, "r²SCAN, half a hole": 1.71, "LAK, whole hole": 1.38}}, "run_times": ["r²SCAN ground state, with core levels and field gradients, in VASP, 2 runs (180 to 181 atoms): 622 to 679 s each on 16 vCPUs (AMD EPYC, Intel Xeon).", "r²SCAN single point with a core hole, and its absorption at that density, in VASP, 2 runs (180 to 181 atoms): 2,428 to 2,493 s each on 16 vCPUs (AMD EPYC).", "r²SCAN single point with half a core hole, and its absorption at that density, in VASP, 2 runs (180 to 181 atoms): 2,009 to 3,374 s each on 16 vCPUs (AMD EPYC, Intel Xeon).", "LAK single point with a core hole, and its absorption at that density, in VASP, 2 runs (180 to 181 atoms): 2,212 to 2,648 s each on 16 vCPUs (AMD EPYC, Intel Xeon).", "LAK ground state, with core levels and field gradients, in VASP, 2 runs (180 to 181 atoms): 778 to 851 s each on 16 vCPUs (AMD EPYC, Intel Xeon)."]}